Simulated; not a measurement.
{"formula": "AgInSnSe4", "space_group": "Imma", "property": "orbital make-up of the electronic states", "method": {"name": "r²SCAN+rVV10, with Löwdin's projections of the states", "program": "our DFT code", "known_error": "In our tests on 61 crystals, our DFT code and VASP agreed within 0.05 eV on a centre and 1 point on a share nine times in ten, but another choice of orbitals often changes a share by 10 to 60% of itself, and typically moves a centre by 0.1 eV, or by 0.3 for an early metal's d and 0.7 for a metal's p."}, "notes": ["Our DFT code projects the states on free atoms' orbitals, made orthogonal by Löwdin's method, and our own script averages over energy, so counts and shares are approximate.", "A shell's centre is the mean energy of the middle 80% of its filled states, over all its element's atoms, and its marks are the means around their 10% and 90% points. Its count includes its share of the bonds, so a formally empty shell has one too.", "Energies are from the valence-band top, and states are counted down to −12 eV, or −17 for In 5s, In 5p, Sn 5s, Sn 5p and Se 4p. A shell may have gaps between its marks, so its centre is a mean and needn't be a level. Weight in a distant band can pull a mark far out, and the centre too.", "The shares of the highest filled and the lowest empty state are means over any states that are degenerate with them. Those within 0.3 eV can differ, since a flatter band nearby can outweigh that state.", "The rest of the states lies in shells that aren't named, such as most elements' outer s, or in no orbital, as between the atoms. Most metals' empty p shells aren't projected on, so their neighbours' counts and shares take in part of that weight.", "These states are calculated without spin–orbit coupling, which would split In 5p, Se 4p and Sn 5p.", "The remaining notes are on the crystal's structure and ground state.", "r²SCAN+rVV10 puts Cu's and Ag's filled d levels too high, so such a compound's gap is typically 0.6 to 1.1 eV too narrow, and can close."], "caution": "Some of these results are doubtful; see the notes after them.", "values": {"filled_shells": {"Ag 4d": {"electrons_per_atom": 9.8, "centre_eV": -3.21, "lower_mark_eV": -4.2, "upper_mark_eV": -1.3}, "In 5s": {"electrons_per_atom": 1.0, "centre_eV": -5.84, "lower_mark_eV": -11.9, "upper_mark_eV": -3.2}, "In 5p": {"electrons_per_atom": 1.6, "centre_eV": null, "lower_mark_eV": null, "upper_mark_eV": -1.5}, "Sn 5s": {"electrons_per_atom": 1.3, "centre_eV": -7.6, "lower_mark_eV": -12.9, "upper_mark_eV": -5.1}, "Sn 5p": {"electrons_per_atom": 2.0, "centre_eV": null, "lower_mark_eV": null, "upper_mark_eV": -1.9}, "Se 4p": {"electrons_per_atom": 4.6, "centre_eV": -2.39, "lower_mark_eV": -5.3, "upper_mark_eV": -0.4}}, "shares_within_0.3_eV_of_the_valence_band_top_percent": {"Se 4p": 82, "Ag 4d": 14, "Sn 5p": 1, "the rest": 3}, "shares_within_0.3_eV_of_the_conduction_band_bottom_percent": {"Se 4p": 48, "Sn 5s": 23, "Ag 4d": 6, "In 5s": 3, "Sn 5p": 1, "the rest": 20}, "shares_of_the_highest_filled_state_percent": {"Se 4p": 82, "Ag 4d": 16, "the rest": 2}, "shares_of_the_lowest_empty_state_percent": {"Se 4p": 39, "Sn 5s": 21, "In 5s": 7, "Ag 4d": 6, "the rest": 27}}, "structure": {"cell": {"a": 7.981, "b": 8.007, "c": 11.278}, "sites": [["Ag", "4e", 0, 0.25, 0.6331], ["In", "4c", 0.25, 0.25, 0.25], ["Sn", "4a", 0, 0, 0], ["Se", "8h", 0, 0.0168, 0.2386], ["Se", "8i", 0.2349, 0.25, 0.004]], "relaxed_in": "r²SCAN+rVV10", "starting_structure": "a calculated one from the Alexandria database"}, "ground_state": {"method": "r²SCAN+rVV10", "program": "our DFT code", "energy_above_hull_meV_per_atom": 0, "magnetic_order": "none"}, "notes_on_the_results": {"notes": ["Part of In 5p lies far down, among the s bands, which pull its lower mark down to −13.1 eV, and can pull its centre too, which comes out at −5.73 eV, so neither is given as a value.", "Part of Sn 5p lies far down, among the s bands, which pull its lower mark down to −12.9 eV, and can pull its centre too, which comes out at −5.13 eV, so neither is given as a value.", "At the conduction-band bottom the band is so light that few k-points lie near it, so the shares within 0.3 eV of it may be off by 10 points."]}, "run_times": {"this_property": ["Our DFT code, r²SCAN+rVV10 single point with density of states (14 atoms, 5×5×5 k-mesh, 9×9×9 k-mesh for the density of states): 39 s on 16 vCPUs (AMD EPYC)."]}}